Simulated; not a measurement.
{"formula": "RbCeGeS4", "space_group": "P2_1/m", "property": "electric field gradients and quadrupole couplings", "method": {"name": "r²SCAN+rVV10", "program": "dft", "known_error": "In our tests on 74 crystals, none a known magnet or with a U, 83 quadrupole couplings lay typically 10% from the measured ones, but small ones can be far off, and in four salts with nearly degenerate d orbitals Fe's Mössbauer splittings were mostly 1.6 to 3 times too large."}, "notes": ["The gradients are for atoms at rest. Vzz is the tensor's principal value of largest size. A coupling is the size of eQVzz/h, for the isotope's tabulated quadrupole moment Q (Stone, IAEA, INDC(NDS)-0833, 2021). A site's number counts its element's sites in the structure's order.", "Spin–orbit coupling is left out, which can move the gradients at and beside Ce. In our tests it moved some heavy elements' by next to nothing, and Bi's in Bi₂Se₃ by over half.", "The gradients are those of the magnetic state, whose order, uneven filling of the orbitals or slight distortion can give a site a gradient or an asymmetry that the structure's symmetry forbids. Where it makes a site's atoms differ, the largest is given. An NQR line leaves out the hyperfine field of that order, which would split it.", "The remaining notes are on the crystal's structure and ground state.", "r²SCAN leaves the 4f electron of trivalent Ce at the Fermi level, which can make an insulator a metal. A partly filled 4f shell has several states in r²SCAN, and a calculation can end in one that is up to 0.1 eV per atom above the lowest.", "r²SCAN+rVV10 can choose the wrong magnetic order, or give one to a crystal that really has none."], "caution": "The crystal's structure or ground state is in some doubt; see the notes after the results.", "structure": {"cell": {"a": 6.606, "b": 6.65, "c": 8.956, "beta": 108.07}, "sites": [["Rb", "2e", 0.234, 0.25, 0.4368], ["Ce", "2e", 0.2637, 0.25, 0.9465], ["Ge", "2e", 0.7122, 0.25, 0.8193], ["S", "2e", 0.9101, 0.25, 0.0699], ["S", "2e", 0.9092, 0.25, 0.663], ["S", "4f", 0.4915, 0.5077, 0.7829]], "relaxed_in": "r²SCAN+rVV10", "starting_structure": "a calculated one from the Alexandria database"}, "values": {"sites": {"Rb": {"Vzz_1e21_V_per_m2": 2.56, "asymmetry": 0.34, "Vzz_axis": "at 53° to its shortest bond (to S)", "isotope": "87Rb", "quadrupole_coupling_size_MHz": 8.26, "highest_NQR_line_MHz": 4.21}, "Ce": {"Vzz_1e21_V_per_m2": null}, "Ge": {"Vzz_1e21_V_per_m2": -2.57, "asymmetry": 0.27, "isotope": "73Ge", "quadrupole_coupling_size_MHz": 12.2, "highest_NQR_line_MHz": 2.02}, "S1": {"Vzz_1e21_V_per_m2": 12.1, "asymmetry": 0.14, "isotope": "33S", "quadrupole_coupling_size_MHz": 20.4, "highest_NQR_line_MHz": 10.2}, "S2": {"Vzz_1e21_V_per_m2": 15.0, "asymmetry": 0.14, "isotope": "33S", "quadrupole_coupling_size_MHz": 25.2, "highest_NQR_line_MHz": 12.6}, "S3": {"Vzz_1e21_V_per_m2": 12.5, "asymmetry": 0.0, "isotope": "33S", "quadrupole_coupling_size_MHz": 21.0, "highest_NQR_line_MHz": 10.5}}}, "ground_state": {"method": "r²SCAN+rVV10", "program": "dft", "energy_above_hull_meV_per_atom": 0, "magnetic_order": "antiferromagnetic"}, "notes_on_the_results": {"notes": ["In 10²¹ V/m², Vzz comes out as +9.35 (asymmetry 0.76) at Ce. That isn't given as a value, since the f shell may be partly filled, and this calculation can't be relied on for which of its orbitals are filled.", "The remaining notes are on the crystal's structure and ground state.", "Beside the open 4f shell of trivalent Ce, the gap in r²SCAN+rVV10 usually opens at the 4f levels, and one of this size was typically a third of HSE06's in our tests."]}, "run_times": {"this_property": ["r²SCAN+rVV10 single point with electric field gradients (28 atoms, 48 k-points, spin-polarised): 8.1 min on 16 vCPUs (AMD EPYC)."]}}